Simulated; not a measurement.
{"formula": "K2LiGaF6", "space_group": "Fm-3m", "property": "point defect", "of": {"defect": "Li on K's site"}, "method": {"name": "r²SCAN supercell at one k-point, searched from several starting structures in PBEsol, relaxed in VASP, given its energies by single points in our DFT code, corrected for its size, and set against HSE06's band edges", "program": "VASP 6.6.1 for the supercells' structures, with our DFT code for their energies, our DFT code for the band edges and the permittivity, and pydefect 0.10.1 for the correction", "known_error": "This sort of defect wasn't checked systematically, but donors' levels deeper than 0.1 eV were 0.4 eV from measured ones on average, and anion vacancies' 0.6 eV, and localised holes were up to 0.8 eV too deep; formation energies were 0.5 eV off for Schottky and Frenkel pairs, nearly all in halides, and a like calculation of neutral oxygen vacancies was 0.8 eV off. All those tests but the oxygen vacancies' had VASP's energies for the supercells, and not our DFT code's. The cells weren't relaxed again in our DFT code, which would usually change the energies only slightly. A capture's relaxation and emission peak are more sensitive to that."}, "notes": ["The remaining notes are on the crystal's structure and ground state.", "The gap of a halide in r²SCAN is typically 25 to 35% too narrow, by our tests."], "caution": "Some of these results are doubtful; see the notes after them.", "structure": {"cell": {"a": 7.926}, "sites": [["K", "8c", 0.25, 0.25, 0.25], ["Li", "4a", 0, 0, 0], ["Ga", "4b", 0.5, 0.5, 0.5], ["F", "24e", 0.2604, 0, 0]], "relaxed_in": "r²SCAN", "starting_structure": "a calculated one from the Materials Project"}, "values": {"host_band_gap_eV": 9.03, "stable_charges": [1, 0, -2], "transition_levels": [{"charges": "+1/0", "above_valence_band_eV": 1.78, "below_conduction_band_eV": 7.24, "kind": "hole localised at the defect"}, {"charges": "0/-2", "above_valence_band_eV": 8.05, "below_conduction_band_eV": 0.98}], "formation_energy_with_fermi_level_at_valence_band_top_eV": {"+1": -1.01, "0": 0.77, "-1": 9.36, "-2": null}, "formation_energy_with_fermi_level_in_mid_gap_eV": 0.77, "growth_for_these_energies": {"favours_the_defect": "most", "chemical_potentials_from_elements_at_0_K_eV": {"Li": -2.36, "K": -2.48}, "in_equilibrium_with": ["solid Li₃GaF₆ from the Materials Project"]}, "opposite_growth": {"chemical_potentials_from_elements_at_0_K_eV": {"Li": -2.09, "K": -1.51}, "in_equilibrium_with": ["solid K₃GaF₆"], "adds_to_formation_energy_eV": 0.7}, "unpaired_electrons": {"+1": 1, "0": 0, "-2": 0}, "capture_of_a_carrier": {"charge_before": 1, "captures": "electron", "zero_phonon_line_eV": 7.24, "relaxation_energy_eV": 3.72, "mean_phonon_energy_meV": 39, "huang_rhys_factor": 95.9, "classical_barrier_to_nonradiative_capture_eV": 0.83, "emission_peak_if_radiative_eV": 3.52, "emission_width_at_300_K_eV": 1.12}}, "ground_state": {"method": "r²SCAN", "program": "our DFT code", "energy_above_hull_meV_per_atom": 0, "magnetic_order": "none"}, "notes_on_the_results": {"notes": ["Charges from +2 to −2 were calculated, in a supercell of 60 atoms whose images lie 9.7 Å apart. There, at one mean-value k-point, away from Γ, VASP relaxed 18 defect structures with PBEsol, and then, with r²SCAN, the best at each charge that the defect held. A relaxation stops, often at its first step in the second functional, once it is predicted to gain under 4 meV more in the first or 8 meV in the second, and that gain is counted. One that runs out of steps may have up to 50 meV left. The size correction (after Kumagai and Oba) uses a static permittivity of 7.3.", "Aligned by the mean electrostatic potential, HSE06's valence-band top lies 1.11 eV below r²SCAN's, and its conduction-band bottom 0.34 eV above r²SCAN's, whose gap is 7.58 eV with the supercell's settings. Unless it is said below, a deep level stays put while those edges move, so its depth changes by that edge's shift.", "The formation energies and levels are from single points in our DFT code with r²SCAN, at the same k-point, on the structures that VASP relaxed: the perfect cell's and the defect's at charges of +2, 0, −1 and −2, and also as the trapped hole distorts it. The elements' energies are our DFT code's too, as the chemical potentials are. The structures, the spins, the orbitals that decide which states count and the relaxation that follows a capture are VASP's. So are r²SCAN's own gap and band edges above, and the energy by which the perfect crystal traps a carrier, which therefore compares only roughly with the energies here.", "At the level (+1/0) the hole is localised on a single F (one with 1 Ga, 3 K and 2 Li neighbours). Its energy is taken from the orbital that it empties, in the distorted cell with that orbital filled, since r²SCAN would spread it out, and moves with the valence-band top from r²SCAN to HSE06. The level (0/−2) takes more than one electron at once (negative U), and there the charge −1 lies 0.54 eV higher.", "At a charge of 0, it has 4 F at 2.01 Å, where K had 12 F at 2.80 Å (of which 8 F are now 3.02 to 3.72 Å away), and lies 1.1 Å off the site. At a charge of −2, it has 4 F at 1.85 to 2.19 Å, where K had 12 F at 2.80 Å (of which 8 F are now 3.14 to 3.80 Å away), and lies 1.2 Å off the site. At a charge of +1 the defect has the localised hole. 73% of its orbital is on one F, with 20% on another F nearby. The first F's bond to Ga, of 1.93 Å, lengthens by 0.88 Å, its 2 bonds to Li, of 2.02 to 2.08 Å, lengthen by between 0.00 and 0.25 Å, and its 3 bonds to K, of 2.83 to 2.97 Å, lengthen by between 0.06 and 1.24 Å. The F moves 1.13 Å relative to those neighbours.", "At a charge of +1 the defect can capture an electron from the conduction-band bottom, which frees 7.24 eV. The atoms then move, by 7.2 amu^½ Å in mass-weighted distance, and give 3.72 eV to phonons, so the emission peaks at 3.52 eV. Of that relaxation, 0.70 eV is the correction for the cell's size, mostly for the ions' polarisation beyond it. The motion and its forces are only those within the cell. By the forces that set off that motion, the phonons' mean energy is 39 meV, and so the Huang–Rhys factor is 96. That makes the band 0.89 eV wide at half its height in the cold, and 1.12 eV at 300 K. The two states' parabolas cross 0.83 eV up, which is the classical barrier to capture without light. Any error in HSE06's gap passes into these energies. Stiff modes rule the phonons' mean energy, so the Huang–Rhys factor is a lower bound. The electron is taken from its band's edge, though by this method it first traps itself in this crystal, by 1.52 eV, which would lower the zero-phonon line by as much. In our tests in GaN, this method's emission peaks were 0.15 to 0.9 eV too low.", "By this method a hole also traps itself in the perfect crystal, by 1.59 eV, so no more than the rest of its depth binds it to the defect.", "With the Fermi level at the valence-band top, the formation energy is 0.39 eV at a charge of +2. By these runs that charge is never stable, and in a larger cell the defect may not keep it.", "F₂ is taken as no richer than at 1000 K and 1 bar, and all else is at 0 K. With the Fermi level less than 1.01 eV above the valence-band top, or near enough to the conduction-band bottom, its energy may be below zero, and if so it would form until it had pushed the Fermi level back.", "By this method, the last electron at a charge of −2 is bound hardly more deeply, if at all, than one that traps itself in the perfect crystal, which gains 1.52 eV with its self-interaction avoided. So it may belong or pass to the host, and that charge may not be stable. An electron that might trap itself beside it wasn't sought. This Li has its usual valence at a charge of 0, so at −2 the last electrons may be trapped on the host's atoms beside it. Only the nearest neighbours are listed, so longer bonds may be left out. HSE06 often makes so wide a gap too narrow, by a few tenths of an eV or, in the widest, by over 2 eV, so levels may lie further from one edge or both than is given, and one just inside the true gap may be missed. The edges' error also passes into the formation energies of charged states, and of those with a shallow or localised carrier.", "At one or more charges, the potentials at the distant atoms, on which the correction for the supercell's size is aligned, disagree among themselves. So that correction is unusually uncertain there, and the values that it's likeliest to spoil aren't given."]}, "run_times": {"this_property": ["Our DFT code, r²SCAN single point, 7 runs: from 4 s (10 atoms, 4×4×4 k-mesh) to 46 s (60 atoms, 1 k-point, spin-polarised, charged cell) on 4 vCPUs (Intel Xeon), summing to 3.1 min.", "Our DFT code, HSE06 single point (10 atoms, 4×4×4 k-mesh): 14 s on 16 vCPUs (Intel Xeon).", "Our DFT code, r²SCAN single point with band energies (10 atoms, 5×5×5 k-mesh, bands at 4 k-points): 8 s on 4 vCPUs (Intel Xeon).", "Our DFT code, r²SCAN DFPT Γ-point phonons, permittivity and Born charges with their ground state (10 atoms, 4×4×4 k-mesh, further k-points of its own for the field's response): 56 s on 4 vCPUs (Intel Xeon).", "pydefect, finite-size charge corrections, 25 runs: 2 to 4 s each on 4 vCPUs, summing to 65 s.", "Our DFT code, r²SCAN single point with band energies (10 atoms, 5×5×5 k-mesh, bands at 16 k-points): 5 s on 4 vCPUs (Intel Xeon).", "Its runs, timed or not, include those on the perfect crystal, and any on an element, but not those behind its hull of competing phases."]}}